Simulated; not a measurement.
{"formula": "K2BeTe2", "space_group": "Ibam", "property": "refractive index and optical absorption", "method": {"name": "r²SCAN+rVV10 by independent particles, moved to HSE06's gap, without excitons, local fields, phonons or spin–orbit coupling", "program": "dft", "known_error": "In our tests on 54 crystals with direct gaps over 1.2 eV, it missed the refractive index measured below the gap by 3% on average, while Abbe numbers were about a quarter too high, and absorption near the edge was often only half the measured."}, "notes": ["If p, d or f levels of Te form a band edge, spin–orbit coupling mixes them, which can brighten a weak or forbidden transition, though not one that parity forbids, and can shrink the spread between polarisations.", "The onsets share the error of HSE06's gap. In our tests on 150 semiconductors to which it gave 1 to 4 eV, HSE06 missed the measured gap by 0.3 eV on average, and was up to about 1 eV too narrow in ionic ones.", "Coordinates of k are in the reciprocal axes of the conventional cell.", "The remaining notes are on the crystal's structure and ground state.", "The gap in r²SCAN+rVV10 is typically 20 to 30% too narrow, by our tests.", "With spin–orbit coupling a gap in r²SCAN+rVV10 is usually too narrow, so it needn't be nearer the real one than the gap without."], "caution": "Some of these results are doubtful; see the notes after them.", "values": {"refractive_index_at_long_wavelengths": 2.16, "electronic_permittivity": 4.65, "refractive_index_at_589_nm": 2.28, "refractive_index_at_589_nm_by_polarisation": {"along a": 2.22, "along b": 2.25, "along c": 2.35}, "birefringence_at_long_wavelengths": 0.104, "birefringence_at_589_nm": 0.125, "abbe_number": 13, "onset_of_direct_absorption_at_1_per_μm_eV": 3.52, "onset_above_band_gap_eV": 0.19, "onset_of_direct_absorption_at_10_per_μm_eV": 4.02, "direct_absorption_at_589_nm_per_μm": 0, "efficiency_of_an_ideal_solar_cell_0.5_μm_thick_by_direct_absorption_percent": 1.1}, "structure": {"cell": {"a": 7.119, "b": 13.76, "c": 6.598}, "sites": [["K", "8j", 0.1781, 0.3574, 0], ["Be", "4a", 0, 0, 0.25], ["Te", "8j", 0.1811, 0.1011, 0]], "relaxed_in": "r²SCAN+rVV10", "starting_structure": "a calculated one, made by putting other elements into a structure from the Materials Project or the Crystallography Open Database and relaxing it with the learned potential PET-OMat"}, "ground_state": {"method": "r²SCAN+rVV10", "program": "dft", "energy_above_hull_meV_per_atom": 0, "magnetic_order": "none"}, "notes_on_the_results": {"notes": ["Every transition is moved up by 0.44 eV, which makes the least direct gap 3.42 eV, as in HSE06. The band gap in HSE06 is 3.33 eV, and without phonons nothing is absorbed between the two.", "The transition across r²SCAN+rVV10's least direct gap, at a point near k = (0, 1, 0.32), is weak: its Kane energy 2|p|²/m is 0.18 eV, as a mean over polarisations (0.00 along a, 0.53 along b and 0.00 along c). The first transition at that point whose mean Kane energy is 1 eV or more lies 1.20 eV higher.", "Some polarisation reaches 1 per μm at 3.46 eV, and at 3.73 eV all of them do, a spread of 0.28 eV. By axis, it is first reached at 3.73 eV along a, 3.46 eV along b and 3.51 eV along c.", "Up to 10 eV, the mean ε₂, smoothed by 0.1 eV, has a peak of 11 at 5.4 eV.", "Spin–orbit coupling, which is left out, narrows the least direct gap by 0.09 eV, and may move the onsets by as much."]}, "run_times": {"this_property": ["HSE06 single point with band energies (10 atoms, 32 k-points, bands at 7 k-points): 25 s on 16 vCPUs (Intel Xeon).", "r²SCAN+rVV10 single point with independent-particle optics (10 atoms, 48 k-points, 109 bands, k·p interpolation between the k-points): 64 s on 4 vCPUs (Intel Xeon).", "r²SCAN+rVV10 single point with independent-particle optics (10 atoms, 48 k-points, 1 k-point for the optics, 24 empty bands): 36 s on 4 vCPUs (Intel Xeon).", "Together these used 13 vCPU-minutes."]}}